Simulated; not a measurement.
{"material": "amorphous Mg₃₈Al₃₁Si₃₁ oxide", "nominal_atomic_percent": {"Al": 12.58, "Mg": 15.42, "O": 59.43, "Si": 12.58}, "how_its_cells_were_made": "The learned potential PET-MAD-S 1.6 cooled 6 melts of about 97 atoms (starting temperature 3800 to 4300 K) at 84 to 96 K/ps, with its pressure corrected to DFT's, to 45% of their starting temperature, and then to 300 K in a few ps. VASP, in r²SCAN+rVV10 without spin, then relaxed each glass's atoms and volume at 0 K. Springs kept the hot anions from pairing. So fast a quench leaves more disorder than a real glass has, and the composition may really crystallise or unmix.", "cell": "Number 3 of 6. One cell's values scatter about the glass's.", "atoms_in_the_cell": {"Al": 12, "Mg": 15, "O": 57, "Si": 12}, "structure": {"method": "A learned potential's quench, last relaxed in r²SCAN+rVV10 by our DFT code.", "cubic_cell_side_angstrom": 10.342, "positions_angstrom": {"Al": [[6.27, 0.15, 6.31], [6.77, 7.82, 5.97], [5.94, 5.84, 8.22], [4.68, 8.94, 0.78], [2.74, 0.14, 2.71], [4.82, 9.23, 3.81], [8.27, 4.9, 6.58], [2.0, 8.61, 5.29], [8.74, 4.14, 9.59], [9.0, 7.44, 0.03], [3.34, 1.28, 10.15], [3.55, 6.02, 0.79]], "Mg": [[9.85, 0.57, 3.02], [9.81, 1.7, 0.17], [1.89, 7.49, 9.41], [9.86, 3.81, 3.44], [1.0, 2.13, 5.49], [9.52, 7.71, 7.49], [7.4, 9.49, 2.0], [2.29, 5.47, 3.68], [0.38, 5.1, 0.92], [6.35, 4.19, 1.44], [1.1, 10.24, 8.01], [3.36, 4.14, 6.81], [1.65, 4.19, 9.04], [6.84, 1.45, 0.03], [5.14, 5.27, 3.64]], "O": [[6.66, 1.07, 1.94], [4.78, 4.77, 0.29], [2.23, 10.27, 6.2], [3.42, 3.55, 8.68], [3.56, 10.32, 1.01], [9.38, 1.97, 4.44], [1.1, 9.93, 2.14], [9.67, 5.93, 6.56], [5.52, 8.7, 2.3], [4.99, 2.11, 10.04], [2.0, 1.69, 3.38], [1.42, 4.21, 2.46], [3.04, 9.06, 3.8], [5.58, 6.79, 5.09], [8.11, 7.58, 1.52], [0.03, 3.53, 9.91], [6.05, 9.28, 5.06], [5.37, 3.26, 2.88], [6.36, 9.01, 7.47], [8.37, 8.43, 9.06], [6.6, 1.59, 4.49], [0.61, 4.14, 5.08], [3.4, 7.88, 6.09], [0.77, 0.25, 9.93], [8.43, 8.53, 6.08], [1.37, 6.64, 5.02], [10.27, 2.28, 2.0], [0.93, 8.3, 7.93], [9.38, 5.36, 2.34], [0.3, 8.04, 0.39], [9.14, 5.83, 9.8], [4.87, 0.96, 6.74], [1.99, 5.68, 10.31], [7.84, 3.86, 5.24], [2.37, 2.38, 0.76], [6.04, 4.12, 8.51], [4.42, 5.9, 7.39], [2.74, 2.4, 6.3], [7.66, 3.34, 0.34], [6.12, 9.6, 10.12], [6.81, 5.59, 2.7], [1.67, 5.07, 7.29], [4.49, 0.67, 3.42], [6.17, 7.11, 9.36], [3.68, 5.16, 5.11], [8.46, 9.7, 3.65], [3.7, 5.98, 2.5], [10.32, 1.52, 7.22], [2.93, 0.77, 8.5], [8.55, 7.13, 4.07], [8.38, 1.3, 9.11], [3.66, 7.68, 0.12], [8.63, 3.6, 7.81], [7.18, 6.23, 7.01], [0.32, 9.02, 4.79], [7.75, 1.4, 6.55], [9.13, 10.22, 1.12]], "Si": [[5.71, 1.71, 3.08], [8.18, 6.4, 2.66], [0.29, 9.63, 0.78], [8.86, 1.91, 7.73], [7.93, 2.25, 5.08], [1.54, 2.63, 2.11], [4.81, 3.63, 9.45], [4.18, 6.52, 5.92], [3.28, 1.0, 6.9], [6.73, 8.57, 9.0], [9.13, 8.61, 4.6], [0.8, 5.48, 6.0]]}}, "density": {"method": "The volume that VASP's r²SCAN+rVV10 gave after the learned potential's quench.", "known_error": "It was 4% from the measured density (root mean square) in 45 oxide glasses and dense films.", "g_per_cm3": 2.91}, "thermal_conductivity": {"method": "Calculated by the harmonic theory of Allen and Feldman, in r²SCAN+rVV10 without spin, by our plane-wave PAW DFT code. That relaxed the cell's atoms again at its volume, to 0.003 eV/Å, and found its force constants by perturbation theory, at 500 eV and Γ. They were interpolated to 4×4×4 wavevectors, with the long-ranged forces of the Born charges. A mode's diffusivity sums its couplings to the others by the heat flux, and we gave that sum's delta function a Gaussian's standard deviation of 1.5 meV, which is four spacings of the lower half of the modes. The modes have Bose–Einstein statistics, and the structure is frozen at every temperature. Anharmonicity, the long free paths of sound waves, any electrons' heat and a film's interfaces are left out.", "known_error": "It usually reads low, and it failed its check on films. For about 55 bulk oxide glasses at room temperature, it gave a median 0.8 of the measured value, and 0.65 to 1.1 for eight in ten. About a quarter of those were measured as diffusivities, which we multiplied by our own heat capacities. For 19 oxide and nitride films the median was 0.8 too, but that range was 0.5 to 1.6, and it predicted the changes between one laboratory's films no better than assuming none. In–Zn and In–Ga–Zn oxides read 0.45 to 0.75, and no oxide of Hf or Zr could be checked. Other temperatures are nearly unchecked, and the cold values can be much lower still, as Si₃N₄'s was at 100 K.", "at_300_k_w_per_m_k": 1.25, "along_x_y_and_z_at_300_k_w_per_m_k": [1.26, 1.22, 1.26], "by_temperature_w_per_m_k": {"100 K": 0.542, "150 K": 0.819, "200 K": 1.01, "250 K": 1.15, "300 K": 1.25, "400 K": 1.38, "500 K": 1.45, "600 K": 1.49}}, "dielectric_response": {"method": "Perturbation theory in r²SCAN+rVV10 by our DFT code, on a shifted 2×2×2 mesh, with the ions' part from the harmonic modes at Γ. One soft mode can dominate that part in a cell.", "known_error": "These weren't themselves checked against measurements. In 356 oxide cells both constants were a median 2% above those of a method in VASP, whose static constant erred by about 25% against measured oxides. That one was 1.6 to 1.8 times too high for five of nine films with much La or Zr, and only 0.4 to 0.6 of the four highest measured constants, those of Nb₂O₅, SrTa₂O₆, LaLuO₃ and a bismuth borate.", "electronic_dielectric_constant": 2.65, "static_dielectric_constant": 7.46, "mean_born_charges_e": {"Al": 2.77, "Mg": 2.01, "O": -1.75, "Si": 3.0}}, "run_times": ["r²SCAN+rVV10 relaxation, perturbation theory with a field and Allen–Feldman sums in our DFT code (96 atoms): 339 s on 16 vCPUs (AMD EPYC)."]}